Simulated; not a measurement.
{"material": "amorphous Nb₅₆Ti₃₈Zn₆ oxide", "family": "optical oxide films and glasses", "design": {"base": "Nb", "second": "Ti", "second_percent": 38, "third": "Zn", "third_percent": 6, "fourth": null, "fourth_percent": 0}, "nominal_atomic_percent": {"Nb": 17.39, "O": 68.94, "Ti": 11.8, "Zn": 1.86}, "method": "One cell of this glass, which learned potentials quenched from the melt and DFT then relaxed. One cell's values scatter about the glass's. Springs kept the hot anions from pairing. So fast a quench leaves more disorder than a real glass has, and the composition may really crystallise or unmix. VASP then calculated the cells in r²SCAN+rVV10 at one k-point, without spin. A cell counts as relaxed if no force is over 0.15 eV/Å. A learned potential proposes how the ions follow a strain or a field, and directions in which it slides are pinned. That can leave one cell's modulus a fifth too high. The moduli are Voigt's averages, an upper bound. Neighbours are counted within 1.32 times the cation's usual distance to its three nearest anions, and their means are over the cations. The mean bond length averages each kind of bond's median. The formation energy is from the elements' crystals and molecules, whose runs had their own cutoff and k-meshes, with no correction. The electrons' responses are plain r²SCAN's. The spectrum is of independent electrons on a finer mesh, with the empty bands raised by HSE06's shift. Tauc's line is fitted where α is 30,000 to 200,000 per cm, and no gap is given where it ends well below the cells' lowest transitions. The index is at 633 nm, from ε∞ in a finite field, with that spectrum's dispersion.", "check_against_measurements": {"summary": "Against measurements on dense films and bulk glasses of oxides and oxynitrides, this method's mean error, and its root-mean-square error in a change, were: density 1% low and 5% (45 cases); Young's modulus 18% low and 21% (29 cases); index 1% high and 3% (34 cases); dielectric constant κ 3% low and 37% (76 cases); Tauc gap 13% low and 23% (31 cases, and 1 with no value). Over amorphous materials of all sorts, they were 1% high and 2% for 50 bond lengths, and 1% high and 13% for 53 coordination numbers. No formation energy or thermal conductivity was compared.", "properties": {"density": {"bar": "met", "least_change_taken_as_resolved": "12%"}, "Young's modulus": {"bar": "missed, with an error in a change of 21% (23% among films), against a bar of 11% and 64% for predicting no change", "least_change_taken_as_resolved": "26%"}, "refractive index": {"bar": "missed, with an error in a change of 4.1% among films, against a bar of 3.5% and 19% for predicting no change", "least_change_taken_as_resolved": "7%"}, "dielectric constant κ": {"bar": "missed, with an error in a change of 37% (45% among films), against a bar of 15% and 90% for predicting no change", "least_change_taken_as_resolved": "57%"}, "Tauc gap": {"bar": "missed, with an error in a change of 23%, against a bar of 9% and 39% for predicting no change", "least_change_taken_as_resolved": "26%"}, "mean bond length": {"bar": "missed, with an error in a change of 2.7% among films, against a bar of 2% and 22% for predicting no change", "least_change_taken_as_resolved": "4%"}, "mean coordination number": {"bar": "missed, with an error in a change of 13% (15% among films), against a bar of 10% and 69% for predicting no change", "least_change_taken_as_resolved": "17%"}}}, "atoms_in_the_cell": {"Nb": 18, "O": 71, "Ti": 12, "Zn": 2}, "density_g_per_cm3": 4.27, "youngs_modulus_gpa": 77.339, "mean_coordination": 5.438, "mean_bond_length_angstrom": 1.937, "formation_energy_ev_per_atom": -2.942, "static_dielectric_constant": 26.495, "refractive_index": 2.252, "tauc_gap_ev": 4.14, "bulk_modulus_gpa": 55.264, "shear_modulus_gpa": 30.526, "electronic_dielectric_constant": 4.791, "hse06_gap_between_levels_at_gamma_ev": 4.146, "failures": [], "structure_from_the_learned_potential": {"cubic_cell_side_angstrom": 11.071, "positions_angstrom": {"Nb": [[0.822, 9.736, 3.293], [8.576, 0.119, 0.149], [1.125, 4.423, 8.377], [7.057, 8.328, 0.517], [5.81, 5.297, 10.253], [0.594, 2.088, 10.765], [3.558, 6.605, 8.288], [7.012, 2.371, 9.026], [3.062, 3.325, 4.566], [10.216, 9.274, 8.722], [6.44, 7.288, 4.068], [6.431, 0.114, 3.123], [10.378, 3.45, 5.266], [2.833, 6.706, 3.353], [2.886, 0.695, 6.98], [1.61, 8.616, 6.296], [9.285, 5.061, 9.297], [5.02, 10.049, 8.993]], "O": [[3.927, 2.189, 7.725], [10.084, 10.748, 7.421], [10.286, 5.316, 5.362], [5.734, 2.972, 2.975], [0.963, 9.076, 7.974], [4.327, 2.151, 0.605], [10.133, 0.606, 1.093], [8.5, 3.41, 4.884], [8.389, 10.129, 5.651], [1.056, 6.308, 3.647], [1.966, 6.1, 9.385], [5.177, 5.649, 8.039], [1.887, 3.039, 9.63], [3.03, 7.141, 1.603], [6.426, 7.569, 2.018], [0.6, 8.767, 1.714], [10.886, 2.992, 1.134], [4.102, 8.357, 8.655], [10.682, 0.969, 9.654], [10.628, 3.764, 9.706], [7.274, 10.407, 1.269], [0.718, 10.209, 5.384], [6.475, 3.038, 7.317], [9.261, 8.037, 7.866], [5.984, 0.386, 4.898], [3.505, 4.891, 3.306], [9.461, 6.107, 10.741], [10.86, 2.801, 3.603], [4.487, 3.956, 5.624], [8.69, 3.639, 2.182], [0.082, 7.57, 5.959], [10.382, 0.233, 3.549], [10.935, 8.462, 10.258], [5.73, 9.381, 10.586], [1.238, 1.046, 7.558], [0.668, 6.072, 0.704], [5.706, 4.755, 0.913], [6.017, 0.859, 9.294], [9.775, 6.488, 2.364], [10.822, 5.748, 8.103], [8.607, 7.074, 5.033], [8.871, 8.488, 0.793], [2.142, 8.56, 4.144], [5.236, 3.541, 9.498], [7.962, 1.309, 2.935], [1.969, 1.027, 0.335], [6.354, 8.015, 5.805], [1.485, 3.882, 5.134], [6.064, 10.088, 7.482], [3.056, 2.483, 2.755], [0.05, 3.296, 7.18], [4.21, 6.292, 10.322], [3.032, 1.537, 5.286], [6.922, 6.879, 10.341], [10.043, 1.526, 5.852], [10.248, 8.771, 3.866], [2.827, 7.138, 6.614], [8.377, 5.545, 7.632], [3.519, 0.087, 9.006], [6.849, 5.462, 3.799], [8.702, 2.069, 8.242], [8.69, 10.111, 9.705], [2.808, 4.619, 7.611], [7.618, 4.209, 9.82], [4.778, 0.097, 2.265], [1.999, 0.01, 2.751], [2.944, 4.415, 0.751], [7.936, 1.751, 10.827], [6.721, 9.388, 3.728], [3.151, 9.981, 6.524], [4.609, 7.212, 4.082]], "Ti": [[6.662, 9.843, 5.738], [4.832, 3.775, 7.389], [10.309, 6.97, 4.014], [9.739, 1.868, 2.477], [3.205, 0.96, 1.783], [10.572, 7.589, 0.754], [2.435, 5.977, 0.22], [10.028, 10.826, 5.304], [10.379, 1.449, 7.778], [7.383, 3.731, 3.444], [9.427, 6.585, 6.594], [4.43, 3.583, 1.73]], "Zn": [[10.15, 4.814, 1.415], [3.766, 2.054, 9.78]]}}, "structure_relaxed_by_dft": {"cubic_cell_side_angstrom": 11.096, "positions_angstrom": {"Nb": [[0.872, 9.758, 3.297], [8.583, 0.155, 0.147], [1.119, 4.413, 8.395], [7.052, 8.345, 0.487], [5.808, 5.291, 10.245], [0.562, 2.112, 10.79], [3.539, 6.612, 8.346], [7.027, 2.373, 9.024], [3.022, 3.303, 4.592], [10.293, 9.302, 8.775], [6.435, 7.317, 4.045], [6.473, 0.115, 3.075], [10.378, 3.47, 5.312], [2.799, 6.682, 3.371], [2.88, 0.697, 6.995], [1.651, 8.638, 6.305], [9.298, 5.099, 9.329], [5.016, 10.068, 8.963]], "O": [[3.924, 2.185, 7.716], [10.124, 10.724, 7.401], [10.289, 5.339, 5.374], [5.786, 2.99, 2.939], [0.992, 9.071, 7.995], [4.349, 2.174, 0.602], [10.158, 0.627, 1.069], [8.509, 3.364, 4.907], [8.39, 10.221, 5.644], [1.028, 6.302, 3.665], [1.926, 6.101, 9.407], [5.169, 5.644, 8.084], [1.873, 3.042, 9.632], [2.997, 7.117, 1.615], [6.406, 7.606, 1.995], [0.547, 8.707, 1.808], [10.955, 2.97, 1.197], [4.109, 8.356, 8.691], [10.68, 0.994, 9.661], [10.652, 3.823, 9.804], [7.293, 10.409, 1.246], [0.795, 10.247, 5.394], [6.484, 3.081, 7.318], [9.345, 8.054, 7.924], [6.003, 0.403, 4.849], [3.454, 4.849, 3.315], [9.471, 6.253, 10.67], [10.889, 2.916, 3.627], [4.453, 3.939, 5.624], [8.739, 3.68, 2.228], [0.104, 7.604, 5.961], [10.529, 0.298, 3.552], [11.009, 8.522, 10.337], [5.787, 9.436, 10.546], [1.231, 1.057, 7.58], [0.617, 6.031, 0.74], [5.664, 4.768, 0.891], [6.056, 0.841, 9.227], [9.787, 6.549, 2.42], [10.829, 5.747, 8.109], [8.665, 7.143, 5.075], [8.872, 8.497, 0.802], [2.164, 8.546, 4.175], [5.225, 3.515, 9.511], [8.037, 1.267, 2.874], [1.973, 1.077, 0.304], [6.355, 8.053, 5.769], [1.473, 3.877, 5.241], [6.03, 10.095, 7.431], [3.096, 2.432, 2.779], [11.064, 3.298, 7.248], [4.172, 6.267, 10.351], [3.0, 1.498, 5.284], [6.903, 6.882, 10.358], [10.124, 1.494, 5.831], [10.247, 8.933, 3.971], [2.837, 7.14, 6.652], [8.383, 5.572, 7.644], [3.529, 0.098, 9.043], [6.907, 5.498, 3.808], [8.717, 2.057, 8.238], [8.757, 10.151, 9.749], [2.802, 4.619, 7.647], [7.615, 4.24, 9.824], [4.824, 0.095, 2.212], [2.064, 11.019, 2.652], [2.901, 4.402, 0.777], [7.911, 1.778, 10.838], [6.745, 9.414, 3.699], [3.19, 9.99, 6.594], [4.615, 7.184, 4.047]], "Ti": [[6.665, 9.895, 5.697], [4.834, 3.783, 7.398], [10.312, 7.088, 4.07], [9.825, 1.828, 2.532], [3.247, 0.964, 1.732], [10.54, 7.577, 0.742], [2.399, 5.955, 0.236], [10.087, 10.784, 5.304], [10.39, 1.418, 7.762], [7.427, 3.768, 3.454], [9.468, 6.592, 6.645], [4.447, 3.591, 1.758]], "Zn": [[10.341, 4.796, 1.687], [3.747, 2.07, 9.798]]}}, "run_times": ["melt and quench on the learned potential PET-MAD-S 1.6 (with VASP's single points, to correct its pressure), 6 runs (96 to 103 atoms): 4,114 to 8,806 s each on 4 vCPUs (AMD EPYC, Intel Xeon).", "r²SCAN+rVV10 relaxation in VASP, 6 runs (96 to 103 atoms): 718 to 11,424 s each on 16 vCPUs (AMD EPYC, Intel Xeon).", "r²SCAN response to a field in VASP, 4 runs (103 atoms): 2,082 to 3,662 s each on 16 vCPUs (AMD EPYC, Intel Xeon).", "r²SCAN response to a field in VASP (again, by damped steps, as the Born charges had missed their sum rule) (103 atoms): 6,234 s on 16 vCPUs (AMD EPYC).", "r²SCAN+rVV10 force constants in VASP, 4 runs (103 atoms): 1,138 to 2,156 s each on 16 vCPUs (AMD EPYC, Intel Xeon).", "r²SCAN+rVV10 elastic constants in VASP, 6 runs (96 to 103 atoms): 1,794 to 5,217 s each on 16 vCPUs (AMD EPYC, Intel Xeon).", "HSE06 levels in VASP, 4 runs (103 atoms): 381 to 522 s each on 16 vCPUs (AMD EPYC).", "r²SCAN optical spectrum in VASP, 4 runs (103 atoms): 956 to 1,370 s each on 16 vCPUs (AMD EPYC)."]}